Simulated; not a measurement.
{"formula": "ZnAl2B28", "space_group": "P1", "property": "refractive index and optical absorption", "method": {"name": "r²SCAN by independent particles, moved to HSE06's gap, without excitons, local fields, phonons or spin–orbit coupling", "program": "dft", "known_error": "In our tests on 54 crystals with direct gaps over 1.2 eV, it missed the refractive index measured below the gap by 3% on average, while Abbe numbers were about a quarter too high, and absorption near the edge was often only half the measured."}, "notes": ["But for a few atoms, the crystal's cell is nearly 2 copies of a smaller one. The smaller cell's bands and phonon branches are folded into this one's zone, so a gap may be direct, or a state or mode lie at Γ, only by that folding.", "The onsets share the error of HSE06's gap. In our tests on 150 semiconductors to which it gave 1 to 4 eV, HSE06 missed the measured gap by 0.3 eV on average, and was up to about 1 eV too narrow in ionic ones.", "Coordinates of k are in the reciprocal axes of the conventional cell."], "values": {"refractive_index_at_long_wavelengths": 3.08, "electronic_permittivity": 9.47, "refractive_index_at_589_nm": 3.37, "refractive_index_at_589_nm_by_polarisation": {"at 37° from c": 3.3, "at 17° from a": 3.38, "at 22° from b": 3.42}, "birefringence_at_long_wavelengths": 0.102, "birefringence_at_589_nm": 0.118, "abbe_number": null, "onset_of_direct_absorption_at_1_per_μm_eV": 1.67, "onset_above_band_gap_eV": 0.4, "onset_of_direct_absorption_at_10_per_μm_eV": 2.86, "direct_absorption_at_589_nm_per_μm": 5.0, "efficiency_of_an_ideal_solar_cell_0.5_μm_thick_by_direct_absorption_percent": 22.7}, "structure": {"cell": {"a": 7.149, "b": 7.157, "c": 10.94, "alpha": 102.21, "beta": 101.45, "gamma": 111.52}, "sites": [["Zn", "1a", -0.0017, -0.0049, -0.0004], ["Zn", "1a", 0.221, 0.5614, 0.3164], ["Al", "1a", 0.5534, 0.2108, 0.6353], ["Al", "1a", 0.5727, 0.4926, 0.9044], ["Al", "1a", 0.6101, 0.792, 0.1664], ["Al", "1a", 0.9356, 0.5506, 0.5933], ["B", "1a", 0.1855, 0.2798, 0.4456], ["B", "1a", 0.1862, 0.1252, 0.289], ["B", "1a", 0.1877, 0.7792, 0.9471], ["B", "1a", 0.1876, 0.6219, 0.7904], ["B", "1a", 0.2078, 0.1363, 0.5639], ["B", "1a", 0.2097, 0.383, 0.8153], ["B", "1a", 0.2108, 0.6326, 0.0647], ["B", "1a", 0.2161, 0.8916, 0.3153], ["B", "1a", 0.2249, 0.394, 0.9831], ["B", "1a", 0.2311, 0.9004, 0.4836], ["B", "1a", 0.3475, 0.14, 0.4394], ["B", "1a", 0.3441, 0.6355, 0.9437], ["B", "1a", 0.3553, 0.2991, 0.7248], ["B", "1a", 0.3578, 0.0451, 0.0406], ["B", "1a", 0.356, 0.6994, 0.6933], ["B", "1a", 0.3554, 0.7989, 0.2247], ["B", "1a", 0.3586, 0.2029, 0.1978], ["B", "1a", 0.3588, 0.5456, 0.5398], ["B", "1a", 0.393, 0.3113, 0.0667], ["B", "1a", 0.3991, 0.8162, 0.5673], ["B", "1a", 0.495, 0.0405, 0.1959], ["B", "1a", 0.499, 0.5384, 0.6934], ["B", "1a", 0.549, 0.2133, 0.9846], ["B", "1a", 0.5559, 0.6982, 0.3258], ["B", "1a", 0.552, 0.4642, 0.2344], ["B", "1a", 0.5529, 0.9631, 0.7365], ["B", "1a", 0.5551, 0.1981, 0.8238], ["B", "1a", 0.5577, 0.7201, 0.4864], ["B", "1a", 0.6171, 0.5483, 0.5658], ["B", "1a", 0.6192, 0.0471, 0.0656], ["B", "1a", 0.6185, 0.7934, 0.8147], ["B", "1a", 0.6225, 0.2942, 0.3152], ["B", "1a", 0.6236, 0.3122, 0.4754], ["B", "1a", 0.6195, 0.8115, 0.9761], ["B", "1a", 0.6756, 0.4692, 0.1083], ["B", "1a", 0.6812, 0.9744, 0.6068], ["B", "1a", 0.7767, 0.1959, 0.2339], ["B", "1a", 0.7803, 0.7021, 0.7341], ["B", "1a", 0.8166, 0.2142, 0.5729], ["B", "1a", 0.8137, 0.3061, 0.1024], ["B", "1a", 0.8159, 0.4635, 0.2597], ["B", "1a", 0.8145, 0.967, 0.7623], ["B", "1a", 0.8162, 0.8123, 0.6056], ["B", "1a", 0.82, 0.715, 0.0749], ["B", "1a", 0.8269, 0.3747, 0.8569], ["B", "1a", 0.8264, 0.874, 0.362], ["B", "1a", 0.9442, 0.1133, 0.3181], ["B", "1a", 0.9497, 0.6162, 0.8177], ["B", "1a", 0.9583, 0.1241, 0.4848], ["B", "1a", 0.9628, 0.6223, 0.9848], ["B", "1a", 0.962, 0.3723, 0.7379], ["B", "1a", 0.9657, 0.8775, 0.239], ["B", "1a", 0.9837, 0.3853, 0.0102], ["B", "1a", 0.9854, 0.2295, 0.8558], ["B", "1a", 0.9883, 0.7316, 0.3535], ["B", "1a", 0.9905, 0.8848, 0.5109]], "relaxed_in": "r²SCAN", "starting_structure": "a guess, made by putting other elements into another crystal's structure, and relaxing or resizing it with learned potentials"}, "ground_state": {"method": "r²SCAN", "program": "dft", "energy_above_hull_meV_per_atom": 0, "magnetic_order": "none"}, "notes_on_the_results": {"notes": ["Every transition is moved up by 0.41 eV, which makes the least direct gap 1.45 eV, as in HSE06. The band gap in HSE06 is 1.27 eV, and without phonons nothing is absorbed between the two.", "The transition across r²SCAN's least direct gap, at the zone-boundary point k = (0, 0.5, −0.5), is weak: its Kane energy 2|p|²/m is 0.10 eV, as a mean over polarisations. The first transition at that point whose mean Kane energy is 1 eV or more lies 2.74 eV higher.", "Some polarisation reaches 1 per μm at 1.48 eV, and at 1.78 eV all of them do, a spread of 0.30 eV. The first polarisation lies nearly perpendicular to the bc plane and the last at 40° from c, 79° apart. In between, the strongest absorption falls back to 0.94 per μm, at 1.63 eV.", "Up to 8 eV, the mean ε₂, smoothed, has a peak of 14 at 6.6 eV.", "Light of 589 nm lies above the direct gap, so the index there is the real part of a complex one, which we haven't tested and which can change fast with the wavelength. The mean index doesn't rise from 656 nm to 486, where it is 3.39 and 3.32, so it has no Abbe number.", "Sunlight (AM1.5G) offers 36.6 mA/cm² above the band gap of 1.27 eV, of which a film 500 nm thick on a mirror, with no reflection at its front, absorbs 25.5 by direct transitions. With only the radiative loss of a perfect absorber with that gap, a film's efficiency would be 22.7%.", "The remaining notes are on the crystal's structure and ground state.", "At its size, the gap in r²SCAN is typically 20 to 40% too narrow, by our tests, and can be under half the real one."]}, "run_times": {"this_property": ["HSE06 single point with band energies (62 atoms, 36 k-points, bands at 10 k-points): 93 s on 32 vCPUs (AMD EPYC).", "r²SCAN single point with independent-particle optics, 2 runs (62 atoms, 75 k-points): 1.8 min (1 k-point for the optics, 72 empty bands) and 40 min (131 empty bands) on 16 vCPUs (AMD EPYC).", "Together these used 12 vCPU-hours."]}}